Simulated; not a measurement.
{"formula": "RbGaUCl6", "space_group": "P-31c", "property": "orbital make-up of the electronic states", "method": {"name": "r²SCAN+U (U = 1 eV on uranium), with Löwdin's projections of the states", "program": "dft", "known_error": "We haven't tested it with a U on an f shell, and without a U another choice of orbitals often changes a share by 10 to 60% of itself, and typically moves a centre by 0.1 eV, or by 0.3 for an early metal's d and 0.7 for a metal's p."}, "notes": ["The DFT code projects the states on free atoms' orbitals, made orthogonal by Löwdin's method, and our own script averages over energy, so counts and shares are approximate.", "A shell's centre is the mean energy of the middle 80% of its filled states, over all its element's atoms, and its marks are the means around their 10% and 90% points. Its count includes its share of the bonds, so a formally empty shell has one too.", "Energies are from the valence-band top, and states are counted down to −12 eV, or −17 for Rb 4p, Ga 4s, Ga 4p, U 6d and Cl 3p. A shell may have gaps between its marks, so its centre is a mean and needn't be a level. Weight in a distant band can pull a mark far out, and the centre too.", "The U lowers the filled states of the shell that it acts on and raises the empty ones, so these figures depend on its size.", "In reality the 5f states of U are much changed by spin–orbit coupling and by correlation, which are left out, so their figures are only a rough guide.", "The shares of the highest filled and the lowest empty state are means over any states that are degenerate with them. Those within 0.3 eV can differ, since a flatter band nearby can outweigh that state.", "The rest of the states lies in shells that aren't named, such as most elements' outer s, or in no orbital, as between the atoms. Most metals' empty p shells aren't projected on, so their neighbours' counts and shares take in part of that weight.", "The d shell of U is wide enough to take in part of the neighbours' states, so its weight in the filled states can be too high.", "These states are calculated without spin–orbit coupling, which would split Rb 4p.", "The remaining notes are on the crystal's structure and ground state.", "The ground state's moments on uranium are the spins alone, without the orbital moments that spin–orbit coupling brings. The real moments on uranium, and their order, may be quite different, or they may vanish.", "In our tests on UO₂, CeO₂ and CeF₃, the gap in r²SCAN+U was about 1 to 3 eV too narrow (against the measured gaps in Chen and Kaltsoyannis, J. Phys. Chem. C 126, 11426, 2022; Lukens et al., Chemical Science, 2023; and Itoh et al., Journal of Luminescence, 2009).", "With spin–orbit coupling a gap in r²SCAN+U is usually too narrow, so it needn't be nearer the real one than the gap without.", "r²SCAN+U can choose the wrong magnetic order, or give one to a crystal that really has none."], "caution": "The crystal's structure or ground state is in some doubt; see the notes after the results.", "structure": {"cell": {"a": 7.479, "c": 13.363}, "sites": [["Rb", "2b", 0, 0, 0], ["Ga", "2c", "1/3", "2/3", 0.25], ["U", "2d", "2/3", "1/3", 0.25], ["Cl", "12i", 0.0354, 0.387, 0.6366]], "relaxed_in": "r²SCAN+U (U = 1 eV on uranium)", "starting_structure": "a calculated one from the Alexandria database"}, "values": {"filled_shells": {"Rb 4p": {"electrons_per_atom": 6.0, "centre_eV": -9.93, "lower_mark_eV": -10.0, "upper_mark_eV": -9.9}, "Ga 4s": {"electrons_per_atom": 2.0, "centre_eV": -2.6, "lower_mark_eV": -4.7, "upper_mark_eV": -0.5}, "Ga 4p": {"electrons_per_atom": 0.7, "centre_eV": null, "lower_mark_eV": null, "upper_mark_eV": -2.3}, "U 6d": {"electrons_per_atom": 2.1, "centre_eV": null, "lower_mark_eV": null, "upper_mark_eV": -2.5}, "U 5f": {"electrons_per_atom": 2.7, "centre_eV": -0.94, "lower_mark_eV": -2.6, "upper_mark_eV": -0.1}, "Cl 3p": {"electrons_per_atom": 5.4, "centre_eV": -2.62, "lower_mark_eV": -3.7, "upper_mark_eV": -1.8}}, "shares_within_0.3_eV_of_the_valence_band_top_percent": {"U 5f": 76, "Cl 3p": 18, "Ga 4s": 5, "the rest": 1}, "shares_within_0.3_eV_of_the_conduction_band_bottom_percent": {"U 5f": 86, "Cl 3p": 12, "the rest": 2}, "shares_of_the_highest_filled_state_percent": {"U 5f": 56, "Cl 3p": 29, "Ga 4s": 12, "U 6d": 1, "the rest": 2}, "shares_of_the_lowest_empty_state_percent": {"U 5f": 87, "Cl 3p": 10, "the rest": 2}, "other_spins_edge_below_the_valence_band_top_eV": 0.54, "other_spins_edge_above_the_conduction_band_bottom_eV": 0.89, "top_and_bottom_have_opposite_spins": false}, "ground_state": {"method": "r²SCAN+U", "program": "dft", "energy_above_hull_meV_per_atom": 121, "magnetic_order": "ferromagnetic", "kind_of_order_is_decided_in_this_method": false}, "notes_on_the_results": {"notes": ["Part of Ga 4p lies far down, among the s bands, which pull its lower mark down to −14.7 eV, and can pull its centre too, which comes out at −4.81 eV, so neither is given as a value.", "Part of U 6d lies far down, among the s bands, which pull its lower mark down to −14.9 eV, and can pull its centre too, which comes out at −5.44 eV, so neither is given as a value.", "The highest energy at which Rb 4p holds most of the states is −9.91 eV, and the next band begins 5.15 eV above that.", "The remaining notes are on the crystal's structure and ground state.", "The magnetic order is undecided, since the lowest states are too close to rank with confidence. The spins lie 7.5 Å or more apart and hardly couple, so they would be paramagnetic at all but the lowest temperatures.", "The electrons with a U may settle in several states, and this is the lowest that a search found in this cell."]}, "run_times": {"this_property": ["r²SCAN+U single point with density of states (18 atoms, 48 k-points, 405-point k-mesh for the density of states, spin-polarised): 1.9 min on 16 vCPUs (Intel Xeon)."]}}